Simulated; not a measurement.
{"formula": "AsIO5", "space_group": "Cc", "property": "orbital make-up of the electronic states", "method": {"name": "r²SCAN, with Löwdin's projections of the states", "program": "our DFT code", "known_error": "In our tests on 61 crystals, our DFT code and VASP agreed within 0.05 eV on a centre and 1 point on a share nine times in ten, but another choice of orbitals often changes a share by 10 to 60% of itself, and typically moves a centre by 0.1 eV, or by 0.3 for an early metal's d and 0.7 for a metal's p."}, "notes": ["Our DFT code projects the states on free atoms' orbitals, made orthogonal by Löwdin's method, and our own script averages over energy, so counts and shares are approximate.", "A shell's centre is the mean energy of the middle 80% of its filled states, over all its element's atoms, and its marks are the means around their 10% and 90% points. Its count includes its share of the bonds, so a formally empty shell has one too.", "What a shell has below the lowest energy that is counted, as in the 2s bands of N, O and F, is left out, so its count can be short.", "Energies are from the valence-band top, and states are counted down to −12 eV, or −17 for As 4s. A shell may have gaps between its marks, so its centre is a mean and needn't be a level. Weight in a distant band can pull a mark far out, and the centre too.", "The shares of the highest filled and the lowest empty state are means over any states that are degenerate with them. Those within 0.3 eV can differ, since a flatter band nearby can outweigh that state.", "The rest of the states lies in shells that aren't named, such as most elements' outer s, or in no orbital, as between the atoms.", "These states are calculated without spin–orbit coupling, which would split I 5p.", "The remaining notes are on the crystal's structure and ground state.", "The gap in r²SCAN is typically 20 to 30% too narrow, by our tests."], "values": {"filled_shells": {"As 4s": {"electrons_per_atom": 0.5, "centre_eV": -9.14, "lower_mark_eV": -12.0, "upper_mark_eV": -4.9}, "As 4p": {"electrons_per_atom": 1.1, "centre_eV": -5.07, "lower_mark_eV": -7.5, "upper_mark_eV": -2.4}, "I 5p": {"electrons_per_atom": 2.1, "centre_eV": -5.68, "lower_mark_eV": -8.9, "upper_mark_eV": -1.8}, "O 2p": {"electrons_per_atom": 4.8, "centre_eV": -2.63, "lower_mark_eV": -6.5, "upper_mark_eV": -0.8}}, "shares_within_0.3_eV_of_the_valence_band_top_percent": {"O 2p": 78, "I 5p": 8, "As 4p": 1, "the rest": 13}, "shares_within_0.3_eV_of_the_conduction_band_bottom_percent": {"I 5p": 37, "O 2p": 29, "As 4s": 15, "As 4p": 2, "the rest": 16}, "shares_of_the_highest_filled_state_percent": {"O 2p": 75, "I 5p": 11, "As 4p": 1, "the rest": 12}, "shares_of_the_lowest_empty_state_percent": {"I 5p": 36, "O 2p": 29, "As 4s": 16, "As 4p": 2, "the rest": 17}}, "structure": {"cell": {"a": 7.938, "b": 7.296, "c": 8.132, "beta": 115.31}, "sites": [["As", "4a", 0, 0.1388, 0], ["I", "4a", 0.2481, 0.2484, 0.7486], ["O", "4a", 0.0526, 0.3427, 0.5708], ["O", "4a", 0.1219, 0.2788, 0.925], ["O", "4a", 0.1533, 0.0196, 0.182], ["O", "4a", 0.3495, 0.4848, 0.3203], ["O", "4a", 0.3807, 0.2181, 0.5741]], "relaxed_in": "r²SCAN", "starting_structure": "a calculated one from the Alexandria database"}, "ground_state": {"method": "r²SCAN", "program": "our DFT code", "energy_above_hull_meV_per_atom": 49, "magnetic_order": "none"}, "run_times": {"this_property": ["Our DFT code, r²SCAN single point with density of states (14 atoms, 100 k-points, 968-point k-mesh for the density of states): 62 s on 16 vCPUs (Intel Xeon)."]}}